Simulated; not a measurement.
{"formula": "In3PuCl6", "space_group": "P2_1/c", "property": "Bader charges", "method": {"name": "r²SCAN+U (U = 1 eV on Pu), with Bader's analysis of the density", "program": "our DFT code", "known_error": "In our tests on over 100 crystals, our DFT code's and VASP's mean charges of an element differed by 0.01 e in the median, and by about 0.3 e at most, in perchlorates, where our DFT code's match a calculation with all the electrons."}, "notes": ["A Bader charge is not an oxidation state: in a salt it's usually smaller, and in an alloy it also counts how the atoms share the space.", "Our own script averages the atoms' charges, and gives any maximum of the density on a bond between two like atoms of a non-metal or metalloid to those atoms.", "The values leave out spin–orbit coupling.", "The remaining notes are on the crystal's structure and ground state.", "With spin–orbit coupling a gap in r²SCAN+U is usually too narrow, so it needn't be nearer the real one than the gap without.", "r²SCAN+U can choose the wrong magnetic order, or give one to a crystal that really has none."], "caution": "The crystal's structure or ground state is in some doubt; see the notes after the results.", "values": {"mean_charges_e": {"In": 0.81, "Pu": 2.05, "Cl": -0.75}, "mean_basin_volumes_Å3": {"In": 31.9, "Pu": 20.4, "Cl": 33.8}}, "structure": {"cell": {"a": 7.277, "b": 8.47, "c": 12.169, "beta": 120.42}, "sites": [["In", "2a", 0, 0, 0], ["In", "4e", 0.1984, 0.0751, 0.7339], ["Pu", "2d", 0.5, 0, 0.5], ["Cl", "4e", 0.143, 0.1539, 0.4651], ["Cl", "4e", 0.253, 0.7338, 0.4146], ["Cl", "4e", 0.4178, 0.0744, 0.2611]], "relaxed_in": "r²SCAN+U (U = 1 eV on Pu)", "starting_structure": "a calculated one from the Alexandria database"}, "ground_state": {"method": "r²SCAN+U", "program": "our DFT code", "energy_above_hull_meV_per_atom": 37, "magnetic_order": "ferromagnetic", "kind_of_order_is_decided_in_this_method": false}, "notes_on_the_results": {"notes": ["The remaining notes are on the crystal's structure and ground state.", "The ground state's moments on plutonium are the spins alone, without the orbital moments that spin–orbit coupling brings. The real moments on plutonium, and their order, may be quite different, or they may vanish.", "The magnetic order is undecided, since the lowest states are too close to rank with confidence. The spins lie 7.3 Å or more apart and hardly couple, so they would be paramagnetic at all but the lowest temperatures."]}, "run_times": {"this_property": ["Our DFT code, r²SCAN+U single point with Bader charges (20 atoms, 60 k-points, spin-polarised): 98 s on 16 vCPUs (Intel Xeon)."]}}